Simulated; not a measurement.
{"formula": "Sc5PdIn4", "space_group": "P4/mmm", "property": "magnetic moments under pressure", "method": {"name": "r²SCAN, from cells of slightly less and more volume with the shape and atoms relaxed, at 0 K", "program": "dft", "known_error": "In our tests of r²SCAN on three strongly magnetic metals, the net moment's fall with pressure was within 12% of the measured one in two of them, but three times too small in YFe₂, and in 29 crystals whose d ln m/d ln V was 1 or more, another meta-GGA found no magnetic order in half, and typically differed by a factor of two in the rest."}, "notes": ["The remaining notes are on the crystal's structure and ground state.", "r²SCAN can give a metal moments that are too large, or that the real one lacks, and can choose the wrong order."], "caution": "The crystal's structure or ground state is in some doubt; see the notes after the results.", "values": {"log_moment_slope_with_log_volume": -0.11, "hydrostatic_bulk_modulus_GPa": 76.9}, "structure": {"cell": {"a": 3.242, "c": 20.45}, "sites": [["Sc", "1a", 0, 0, 0], ["Sc", "2g", 0, 0, 0.2102], ["Sc", "2g", 0, 0, 0.4191], ["Pd", "1d", 0.5, 0.5, 0.5], ["In", "2h", 0.5, 0.5, 0.1051], ["In", "2h", 0.5, 0.5, 0.3142]], "relaxed_in": "r²SCAN", "starting_structure": "a calculated one from the Alexandria database"}, "ground_state": {"method": "r²SCAN", "program": "dft", "energy_above_hull_meV_per_atom": 31, "magnetic_order": "ferrimagnetic", "kind_of_order_is_decided_in_this_method": false}, "notes_on_the_results": {"notes": ["With 2% less and more volume (steps of 0.02 in ln V), and the shape and atoms relaxed, in the same magnetic order, the pressure changes by +1.61 and −1.47 GPa, which is a bulk modulus of 76.9 GPa. Each 1% of volume changes a by 0.34% and c by 0.31%.", "The integral of the spin density's size, which is 0.19 μB per atom, changes by +0.27% when squeezed and by −0.16% when stretched, so d ln m/d ln V is −0.11. The net moment changes by −0.024 and +0.022 μB per formula unit.", "The remaining notes are on the crystal's structure and ground state.", "The magnetic order is undecided, since the lowest states are too close to rank with confidence."]}, "run_times": {"this_property": ["r²SCAN relaxation in a fixed cell, 7 runs (10 atoms, 484 k-points, spin-polarised): from 17 s (1 step) to 38 s (3 steps) on 16 vCPUs (AMD EPYC), summing to 3.0 min."]}}